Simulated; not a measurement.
{"formula": "TaWSe4", "space_group": "P-6m2", "property": "band gap", "method": {"name": "HSE06, without phonons or spin–orbit coupling", "program": "dft", "known_error": "In our tests HSE06 left no gap in two magnets that are measured to have one of about 1 eV or more."}, "notes": ["The calculation keeps the crystal's symmetry, so it could miss a gap that needs orbitals or charges to order, or atoms to pair.", "Spin–orbit coupling, which is left out, can open a gap in a partly filled 4d or 5d shell.", "An atomic sphere holds only a third to three quarters of a 4d or 5d ion's spin.", "The remaining notes are on the crystal's structure and ground state.", "The magnetic orders were compared without spin–orbit coupling, which is strong on Ta, and can change which is lowest."], "caution": "The crystal's structure or ground state is in some doubt; see the notes after the results.", "structure": {"cell": {"a": 3.381, "c": 13.038}, "sites": [["Ta", "1a", 0, 0, 0], ["W", "1b", 0, 0, 0.5], ["Se", "2h", "1/3", "2/3", 0.1295], ["Se", "2i", "2/3", "1/3", 0.3746]], "relaxed_in": "r²SCAN+rVV10", "starting_structure": "a calculated one from the Materials Project"}, "values": {"band_gap_eV": 0.0, "sizes_of_the_largest_moments_within_atomic_spheres_μB": {"Ta": 0.36}}, "ground_state": {"method": "r²SCAN+rVV10", "program": "dft", "energy_above_hull_meV_per_atom": 19, "band_gap_eV": 0.0, "band_gap_with_spin_orbit_eV": 0.0, "magnetic_order": "ferromagnetic", "kind_of_order_is_decided_in_this_method": false}, "notes_on_the_results": {"notes": ["Neither spin has a gap at the Fermi level in HSE06.", "The remaining notes are on the crystal's structure and ground state.", "The crystal lies 19 meV per atom above another structure of this formula, one from our own calculations in space group Pm.", "The magnetic order is undecided, since the lowest states are too close to rank with confidence. DFT often gives a metal weak moments that the real one lacks, so this one's may not be real.", "Spin–orbit coupling takes the ground state's density of states at the Fermi level from 0.26 to 0.32 per eV per atom."]}, "run_times": {"this_property": ["HSE06 single point with band energies, 2 runs (6 atoms, 128 k-points, bands at 4 k-points, spin-polarised): 55 to 85 s each on 16 vCPUs (AMD EPYC).", "PBEsol+U single point, 4 runs (6 atoms, 50 k-points, spin-polarised): 6 to 12 s each on 4 vCPUs (AMD EPYC), summing to 36 s.", "PBEsol+U search for the lowest filling of the orbitals (6 atoms, 50 k-points, spin-polarised, light settings): 59 s on 4 vCPUs (AMD EPYC).", "Together these used 44 vCPU-minutes."]}}